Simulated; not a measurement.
{"formula": "YRhCuGe2", "space_group": "I-4m2", "property": "Bader charges", "method": {"name": "r²SCAN, with Bader's analysis of the density", "program": "our DFT code", "known_error": "In our tests on over 100 crystals, our DFT code's and VASP's mean charges of an element differed by 0.01 e in the median, and by about 0.3 e at most, in perchlorates, where our DFT code's match a calculation with all the electrons."}, "notes": ["A Bader charge is not an oxidation state: in a salt it's usually smaller, and in an alloy it also counts how the atoms share the space.", "Our own script averages the atoms' charges, and gives any maximum of the density on a bond between two like atoms of a non-metal or metalloid to those atoms.", "Electrons between the atoms, as in an electride, count as an atom's unless the density has a maximum there."], "structure": {"cell": {"a": 4.101, "c": 10.209}, "sites": [["Y", "2a", 0, 0, 0], ["Rh", "2c", 0, 0.5, 0.25], ["Cu", "2d", 0, 0.5, 0.75], ["Ge", "4e", 0, 0, 0.3788]], "relaxed_in": "r²SCAN", "starting_structure": "a calculated one from the Alexandria database"}, "values": {"mean_charges_e": {"Y": 1.75, "Rh": -0.81, "Cu": -0.08, "Ge": -0.43}, "mean_basin_volumes_Å3": {"Y": 15.7, "Rh": 19.6, "Cu": 13.7, "Ge": 18.5}}, "ground_state": {"method": "r²SCAN", "program": "our DFT code", "energy_above_hull_meV_per_atom": 63, "magnetic_order": "none"}, "run_times": {"this_property": ["Our DFT code, r²SCAN single point with Bader charges (5 atoms, 1,125 k-points): 21 s on 4 vCPUs (AMD EPYC)."]}}